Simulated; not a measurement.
{"formula": "TaW3", "space_group": "Fm-3m", "property": "surface energy and work function", "of": {"face": "(1 0 0)", "termination": "half a plane of W, with TaW at 1.60 Å beneath it as cut"}, "method": {"name": "r²SCAN on a slab", "program": "dft", "known_error": "In our r²SCAN tests, work functions were 0.2 eV too low on average and up to 0.7 (37 faces of 16 crystals), and five elements' mean surface energies within 21% of measurement; compounds' are untested."}, "notes": ["The surface stress is rough: in our test on one face of a metal, it went from 0.8 to 1.9 N/m with the mesh and the thickness.", "The cut leaves half of one plane on each side, and a face that ends in a whole plane can have very different values.", "The cut breaks 39.2 W–W (2.77 to 3.19 Å) and 29.4 Ta–W (2.77 to 3.19 Å) bonds per nm², for the two new faces together.", "The slab is bare and stoichiometric. A learned potential (PET-OMat) chose its cut and starting positions, from which r²SCAN relaxed it. A reconstruction may have been missed, and no other thickness was tried.", "The values leave out spin–orbit coupling."], "values": {"surface_energy_J_per_m2": 4.02, "work_function_eV": 3.74, "tensile_surface_stress_averaged_over_directions_N_per_m": 2.9, "outer_atoms_move_out_from_slab_middle_A": {"W": -0.26}}, "structure": {"cell": {"a": 6.39}, "sites": [["Ta", "4a", 0, 0, 0], ["W", "4b", 0.5, 0.5, 0.5], ["W", "8c", 0.25, 0.25, 0.25]], "relaxed_in": "r²SCAN", "starting_structure": "an ordered model of a disordered alloy, made by putting other elements into a structure from the Materials Project or the Crystallography Open Database and relaxing it with the learned potential PET-OMat", "slab": {"atoms": 40, "thickness_A": 16.0, "surface_cell": {"a": 6.39, "b": 6.39, "gamma": 90.0}}}, "ground_state": {"method": "r²SCAN", "program": "dft", "energy_above_hull_meV_per_atom": 6, "magnetic_order": "none"}, "notes_on_the_results": {"notes": ["Another cut of this face gives 4.34 J/m², as the mean of its two sides.", "Another cut of this face gives 4.18 J/m²."]}, "run_times": {"this_property": ["The learned potential PET-OMat, first guess at the structure, which DFT may not use (4 atoms): 10 s on 4 vCPUs (AMD EPYC).", "The learned potential PET-OMat, screening and relaxations of candidate slabs, 3 runs (at most 112 atoms): from 24 s (1 face) to 41 s (8 faces) on 16 vCPUs, summing to 92 s.", "r²SCAN relaxation in a fixed cell, 6 runs (cell with vacuum): from 15 s (16 atoms, 64 k-points, 6 steps) to 61 s (40 atoms, 36 k-points, 5 steps) on 16 vCPUs (AMD EPYC), summing to 3.6 min.", "r²SCAN single point, 5 runs (cell with vacuum): from 21 s (20 atoms, 144 k-points) to 49 s (40 atoms, 81 k-points) on 16 vCPUs (AMD EPYC), summing to 3.0 min.", "r²SCAN single point, 6 runs: from 25 s (4 atoms, 2,592 k-points) to 91 s (8 atoms, 1,512 k-points) on 4 vCPUs (AMD EPYC), summing to 4.8 min.", "Together these used 2.5 vCPU-hours.", "These runs were for 6 cuts of its faces together."]}}